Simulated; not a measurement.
{"material": "AuZn on InGaP₂(001)", "family": "metallic compounds on III–V and II–VI semiconductors", "design": {"semiconductor": "InGaP2", "face": "(001)", "contact": "AuZn"}, "name": "AuZn on InGaP₂(001)", "semiconductor": "InGaP2", "semiconductor_face": "(001)", "contact": "AuZn", "contact_structure": "relaxed from COD 1510322", "contact_space_group": "Pm-3m", "spin": "none, so any magnetic order is left out", "terminating_element": null, "segregated_element": null, "method": "Periodic cells of alternating semiconductor and contact, each with two interfaces and its own orientation of the contact, which takes the strain. The learned potential PET-MAD chose each cell's endings and arrangement. Our DFT code then relaxed all but the semiconductor's middle in r²SCAN (PAW, 480 eV). A barrier joins r²SCAN's Fermi level to the bulk's HSE06 band edges through the electrostatic potential in that middle, with spin–orbit coupling in the valence edge. It and the interface energy are means of the cell's two interfaces. The interface energy is against the bulk semiconductor and the strained contact, whose strain energy is the learned potential's, at the chemical potentials given, which are in the middle of any range that is left free, and against the pure element for any added atoms. That with no reservoir has each cell at the potentials that favour it least, of those that the two crystals allow with the difference between the two mixed elements held as given. A relaxation has settled once its forces are under 0.12 eV/Å and the next step promises under 0.03 eV, or once they are under 0.35 eV/Å and two steps have gained under 0.03 eV.", "check_against_measurements": {"summary": "This method failed its comparison with measurements on such contacts. Against 47 published barriers of cleanly laid contacts on III–V crystals, nearly all pure metals and two on an antimony-covered face, it was 0.30 eV off (root mean square), and 0.19 eV too low on average. The difference between two contacts on one crystal was 0.22 eV off, which is worse than the 0.17 eV of predicting none, though the difference between two semiconductors under one metal did beat that. These compounds, the ordered alloys and interface energies are unchecked. So these values are this method's, and aren't known to be a real contact's.", "properties": {}}, "notes": ["every interface is clean and at 0 K; the search lets the outer 3 to 4 Å of each crystal mix, which for a reactive metal can take up most or all of the contact, as that may be only 11 Å thick", "the search is short and can miss the lowest arrangement, and the barriers have no image lowering or band bending", "the k-mesh is shifted to leave out the zone's centre, so states at a band's very edge aren't sampled; a negative barrier means that the Fermi level lies in the band, and its size is rough", "VASP supplied the band edges' small steps from the k-mesh to the true extrema, and the spin–orbit shift", "the two mixed elements' chemical potentials differ as the energies of formation of InP and GaP do, or as nearly as the contact allows", "InGaP₂ is an ordered crystal, which stands for the alloy with equal parts"], "caution": "Some of these results are doubtful; see the notes after them.", "electron_barrier_eV": 1.13, "hole_barrier_eV": 0.6, "hse06_band_gap_eV": 1.73, "interface_energy_J_per_m2": 0.65, "interface_energy_with_no_reservoir_J_per_m2": 0.9, "values_are": "means over the cells", "cells_without_a_result": 0, "barrier_standard_error_eV": 0.08, "barrier_standard_error_is": "from the 0.14 eV by which such a contact's cells usually scatter", "chemical_potentials_against_the_elements_eV": {"In": -0.35, "Ga": -0.64, "P": -0.35, "Au": -0.22, "Zn": -0.22}, "cells": [{"contact_face": "(100)", "contact_strains_percent": [0.5, 0.5], "area_angstrom2": 80.1, "formula": "Au33Ga20In20P45Zn39", "electron_barrier_eV": 1.04, "hole_barrier_eV": 0.7, "interface_energy_J_per_m2": 0.65, "k_mesh": [4, 4, 1], "largest_force_eV_per_angstrom": 0.048, "relaxation_settled": true, "thickest_mixed_layer_angstrom": 0.0, "contact_atoms": 72, "contact_atoms_over_3.6_angstrom_from_the_semiconductors": 52, "structure_from_the_learned_potential": {"lattice_angstrom": [[4.002, 8.004, 0.0], [-8.004, 4.002, 0.0], [3.452, 2.602, 39.35]], "species": ["Zn", "Zn", "Zn", "Zn", "Zn", "Zn", "Zn", "Zn", "Au", "Au", "Au", "Au", "Au", "Au", "Au", "Au", "Au", "Zn", "Zn", "Zn", "Zn", "Zn", "Zn", "Zn", "P", "P", "P", "P", "P", "In", "In", "In", "In", "In", "P", "P", "P", "P", "P", "Ga", "Ga", "Ga", "Ga", "Ga", "P", "P", "P", "P", "P", "In", "In", "In", "In", "In", "P", "P", "P", "P", "P", "Ga", "Ga", "Ga", "Ga", "Ga", "P", "P", "P", "P", "P", "In", "In", "In", "In", "In", "P", "P", "P", "P", "P", "Ga", "Ga", "Ga", "Ga", "Ga", "P", "P", "P", "P", "P", "In", "In", "In", "In", "In", "P", "P", "P", "P", "P", "Ga", "Ga", "Ga", "Ga", "Ga", "P", "P", "P", "P", "P", "Zn", "Zn", "Zn", "Zn", "Zn", "Zn", "Au", "Zn", "Au", "Zn", "Au", "Au", "Au", "Au", "Au", "Au", "Zn", "Zn", "Zn", "Zn", "Zn", "Zn", "Zn", "Zn", "Au", "Au", "Au", "Au", "Au", "Au", "Au", "Au", "Zn", "Zn", "Zn", "Zn", "Zn", "Zn", "Zn", "Zn", "Au", "Au", "Au", "Au", "Au", "Au", "Au", "Au"], "cartesian_positions_angstrom": [[-1.116, 5.729, -16.628], [-2.847, 1.823, -16.622], [-6.902, 3.998, -16.73], [2.187, 7.007, -16.518], [-1.98, 8.707, -16.434], [-4.025, 4.778, -16.586], [-4.695, 7.778, -16.38], [0.075, 3.024, -16.507], [-1.927, 3.819, -14.981], [-0.704, 0.962, -15.067], [-6.026, 5.836, -14.941], [1.423, 4.605, -14.841], [-3.943, 9.925, -14.747], [-5.3, 3.087, -14.955], [-3.349, 6.337, -14.507], [0.715, 9.493, -14.07], [-0.611, 6.348, -14.145], [-1.826, 8.655, -13.819], [1.852, 7.077, -13.802], [-3.965, 3.995, -12.838], [-3.842, 11.876, -12.795], [-4.176, 8.108, -12.754], [-0.015, 4.207, -12.64], [-0.006, 7.935, -12.075], [-5.932, 4.027, -11.535], [-2.027, 4.006, -11.535], [1.96, 4.003, -11.437], [2.171, 7.931, -11.361], [-2.168, 8.078, -11.337], [-6.007, 5.985, -9.921], [-1.964, 2.054, -9.909], [-2.049, 5.952, -9.894], [-2.008, 10.123, -9.855], [2.028, 5.932, -9.8], [-3.979, 2.011, -8.352], [0.015, 2.006, -8.336], [-0.03, 6.006, -8.341], [-4.028, 5.997, -8.327], [-3.979, 10.018, -8.274], [-3.996, 4.001, -7.022], [-3.987, 7.997, -7.011], [-0.008, 0.02, -7.004], [0.002, 4.008, -7.026], [-0.002, 8.012, -7.039], [-5.999, 4.002, -5.71], [2.005, 4.004, -5.714], [1.99, 8.007, -5.711], [-1.996, 4.001, -5.713], [-1.989, 8.002, -5.711], [-2.001, 10.005, -4.164], [-6.003, 6.003, -4.164], [2.001, 6.003, -4.164], [-2.001, 2.001, -4.164], [-2.001, 6.003, -4.164], [0.0, 10.005, -2.616], [-4.002, 6.003, -2.616], [-4.002, 10.005, -2.616], [0.0, 2.001, -2.616], [0.0, 6.003, -2.616], [-4.002, 4.002, -1.308], [-4.002, 8.004, -1.308], [0.0, 0.0, -1.308], [0.0, 4.002, -1.308], [0.0, 8.004, -1.308], [-6.003, 4.002, 0.0], [2.001, 4.002, 0.0], [2.001, 8.004, 0.0], [-2.001, 4.002, 0.0], [-2.001, 8.004, 0.0], [-2.001, 10.005, 1.549], [-6.003, 6.003, 1.549], [2.001, 6.003, 1.549], [-2.001, 2.001, 1.549], [-2.001, 6.003, 1.549], [0.0, 10.005, 3.098], [-4.002, 6.003, 3.098], [-4.002, 10.005, 3.098], [0.0, 2.001, 3.098], [0.0, 6.003, 3.098], [-4.002, 4.002, 4.406], [-4.002, 8.004, 4.406], [0.0, 0.0, 4.406], [0.0, 4.002, 4.406], [0.0, 8.004, 4.406], [-6.002, 3.987, 5.72], [2.002, 3.997, 5.705], [2.004, 7.988, 5.706], [-2.003, 4.006, 5.715], [-2.001, 8.0, 5.705], [-2.013, 1.989, 7.244], [-5.993, 6.004, 7.258], [2.005, 5.99, 7.267], [-1.992, 6.015, 7.27], [-2.019, 9.986, 7.277], [-0.008, 1.988, 8.78], [-0.003, 9.976, 8.809], [-3.996, 6.02, 8.822], [0.012, 6.001, 8.83], [-4.018, 9.973, 8.847], [-0.031, 3.974, 10.089], [-3.986, 3.995, 10.074], [-7.997, 4.002, 10.092], [-0.003, 7.997, 10.144], [-3.999, 7.985, 10.189], [-2.012, 3.975, 11.411], [-5.987, 3.991, 11.372], [1.924, 3.928, 11.479], [2.039, 8.066, 11.475], [-1.957, 7.987, 11.534], [1.955, 5.994, 12.526], [-2.131, 5.899, 12.638], [-2.029, 10.078, 12.642], [-6.064, 5.869, 12.708], [-2.066, 2.127, 12.774], [2.905, 7.991, 13.947], [-3.999, 9.451, 14.287], [1.664, 3.947, 14.213], [-4.13, 6.58, 14.395], [-1.786, 8.025, 14.285], [-3.759, 3.848, 14.362], [-6.592, 3.922, 14.567], [-0.321, 2.317, 14.866], [0.519, 9.153, 14.849], [1.27, 6.341, 15.134], [-1.483, 5.5, 15.155], [-1.256, 10.511, 16.285], [-2.325, 3.236, 16.464], [0.482, 4.255, 16.576], [2.404, 8.375, 16.665], [-6.025, 5.796, 16.266], [-0.623, 7.533, 16.68], [-4.645, 9.632, 16.786], [-3.309, 6.669, 16.853], [0.444, 9.522, 18.177], [1.265, 6.366, 18.179], [-3.207, 11.69, 17.708], [-2.489, 8.842, 18.048], [-1.499, 5.212, 18.162], [-0.364, 2.251, 18.105], [-5.437, 7.499, 18.2], [-4.354, 4.496, 18.024], [-2.434, 3.307, 19.747], [2.566, 8.393, 19.643], [-6.373, 5.468, 19.76], [-1.502, 10.737, 19.678], [-0.741, 7.419, 19.619], [0.455, 4.219, 19.725], [-4.46, 9.814, 19.616], [-3.388, 6.478, 19.723], [0.414, 9.358, 21.181], [1.356, 6.435, 21.086], [-3.408, 11.598, 21.422], [-2.512, 8.724, 21.122], [-1.481, 5.286, 21.287], [-0.528, 2.34, 21.492], [-5.351, 7.661, 21.141], [-4.422, 4.439, 21.402]]}, "structure_relaxed_in_r2scan": {"lattice_angstrom": [[4.002, 8.004, 0.0], [-8.004, 4.002, 0.0], [3.464, 2.603, 39.298]], "species": ["Zn", "Zn", "Zn", "Zn", "Zn", "Zn", "Zn", "Zn", "Au", "Au", "Au", "Au", "Au", "Au", "Au", "Au", "Au", "Zn", "Zn", "Zn", "Zn", "Zn", "Zn", "Zn", "P", "P", "P", "P", "P", "In", "In", "In", "In", "In", "P", "P", "P", "P", "P", "Ga", "Ga", "Ga", "Ga", "Ga", "P", "P", "P", "P", "P", "In", "In", "In", "In", "In", "P", "P", "P", "P", "P", "Ga", "Ga", "Ga", "Ga", "Ga", "P", "P", "P", "P", "P", "In", "In", "In", "In", "In", "P", "P", "P", "P", "P", "Ga", "Ga", "Ga", "Ga", "Ga", "P", "P", "P", "P", "P", "In", "In", "In", "In", "In", "P", "P", "P", "P", "P", "Ga", "Ga", "Ga", "Ga", "Ga", "P", "P", "P", "P", "P", "Zn", "Zn", "Zn", "Zn", "Zn", "Zn", "Au", "Zn", "Au", "Zn", "Au", "Au", "Au", "Au", "Au", "Au", "Zn", "Zn", "Zn", "Zn", "Zn", "Zn", "Zn", "Zn", "Au", "Au", "Au", "Au", "Au", "Au", "Au", "Au", "Zn", "Zn", "Zn", "Zn", "Zn", "Zn", "Zn", "Zn", "Au", "Au", "Au", "Au", "Au", "Au", "Au", "Au"], "cartesian_positions_angstrom": [[-1.239, 5.73, -16.612], [-2.754, 1.777, -16.61], [-6.867, 4.021, -16.734], [2.155, 6.965, -16.495], [-2.066, 8.667, -16.406], [-4.044, 4.758, -16.604], [-4.865, 7.898, -16.57], [-0.022, 3.057, -16.457], [-2.034, 3.875, -14.903], [-0.668, 0.93, -15.065], [-5.988, 5.914, -15.073], [1.376, 4.683, -14.905], [-3.938, 9.955, -14.738], [-5.277, 3.125, -14.94], [-3.285, 6.676, -14.88], [0.724, 9.454, -14.091], [-0.623, 6.412, -14.156], [-1.805, 8.777, -13.743], [1.861, 7.054, -13.754], [-3.985, 3.684, -12.699], [-3.83, 11.763, -12.771], [-4.144, 8.185, -12.768], [0.016, 4.274, -12.665], [0.004, 7.927, -12.053], [-5.946, 4.019, -11.5], [-1.99, 3.985, -11.548], [1.981, 3.958, -11.473], [2.181, 7.921, -11.342], [-2.162, 8.055, -11.324], [-5.994, 5.983, -9.912], [-1.942, 2.048, -9.912], [-2.051, 5.921, -9.912], [-2.014, 10.109, -9.846], [2.03, 5.884, -9.832], [-3.969, 2.001, -8.358], [0.023, 1.998, -8.326], [-0.025, 5.989, -8.357], [-4.014, 5.989, -8.323], [-3.992, 10.004, -8.278], [-3.994, 3.989, -7.024], [-3.981, 7.99, -7.008], [-0.013, 0.007, -7.004], [0.002, 4.003, -7.026], [0.002, 7.998, -7.052], [-6.0, 4.0, -5.715], [2.005, 4.001, -5.716], [1.986, 8.005, -5.714], [-1.996, 4.0, -5.711], [-1.983, 8.001, -5.714], [-2.001, 10.005, -4.164], [-6.003, 6.003, -4.164], [2.001, 6.003, -4.164], [-2.001, 2.001, -4.164], [-2.001, 6.003, -4.164], [0.0, 10.005, -2.616], [-4.002, 6.003, -2.616], [-4.002, 10.005, -2.616], [0.0, 2.001, -2.616], [0.0, 6.003, -2.616], [-4.002, 4.002, -1.308], [-4.002, 8.004, -1.308], [0.0, 0.0, -1.308], [0.0, 4.002, -1.308], [0.0, 8.004, -1.308], [-6.003, 4.002, 0.0], [2.001, 4.002, 0.0], [2.001, 8.004, 0.0], [-2.001, 4.002, 0.0], [-2.001, 8.004, 0.0], [-2.001, 10.005, 1.549], [-6.003, 6.003, 1.549], [2.001, 6.003, 1.549], [-2.001, 2.001, 1.549], [-2.001, 6.003, 1.549], [0.0, 10.005, 3.098], [-4.002, 6.003, 3.098], [-4.002, 10.005, 3.098], [0.0, 2.001, 3.098], [0.0, 6.003, 3.098], [-4.002, 4.002, 4.406], [-4.002, 8.004, 4.406], [0.0, 0.0, 4.406], [0.0, 4.002, 4.406], [0.0, 8.004, 4.406], [-6.001, 3.992, 5.727], [2.002, 4.005, 5.711], [2.004, 7.988, 5.716], [-2.002, 4.008, 5.724], [-2.0, 8.004, 5.71], [-2.007, 1.989, 7.256], [-5.984, 6.01, 7.261], [2.013, 5.991, 7.282], [-1.986, 6.018, 7.275], [-2.013, 9.986, 7.283], [0.006, 1.986, 8.789], [-0.001, 9.981, 8.817], [-3.987, 6.039, 8.829], [0.015, 6.002, 8.839], [-4.006, 9.966, 8.867], [-0.034, 3.972, 10.102], [-3.99, 4.01, 10.073], [-7.975, 4.0, 10.11], [0.006, 7.998, 10.161], [-4.001, 7.984, 10.232], [-2.022, 3.973, 11.397], [-5.962, 4.023, 11.389], [1.914, 3.928, 11.512], [2.051, 8.074, 11.465], [-1.942, 7.996, 11.558], [1.968, 6.01, 12.525], [-2.129, 5.884, 12.634], [-2.038, 10.112, 12.665], [-6.191, 5.871, 12.776], [-2.115, 2.139, 12.774], [2.883, 8.041, 13.9], [-3.998, 9.476, 14.268], [1.737, 3.992, 14.249], [-4.107, 6.586, 14.378], [-1.777, 8.014, 14.255], [-3.782, 3.861, 14.4], [-6.651, 3.929, 14.603], [-0.294, 2.386, 14.779], [0.559, 9.159, 14.882], [1.27, 6.376, 15.149], [-1.466, 5.445, 15.118], [-1.231, 10.517, 16.26], [-2.279, 3.206, 16.489], [0.483, 4.233, 16.582], [2.414, 8.337, 16.686], [-6.051, 5.829, 16.28], [-0.658, 7.521, 16.642], [-4.682, 9.603, 16.767], [-3.279, 6.699, 16.829], [0.405, 9.533, 18.132], [1.209, 6.345, 18.158], [-3.182, 11.688, 17.594], [-2.478, 8.87, 17.994], [-1.515, 5.223, 18.131], [-0.348, 2.196, 18.091], [-5.383, 7.483, 18.184], [-4.362, 4.538, 18.023], [-2.43, 3.297, 19.719], [2.488, 8.413, 19.615], [-6.384, 5.483, 19.762], [-1.545, 10.824, 19.65], [-0.782, 7.359, 19.632], [0.441, 4.158, 19.697], [-4.485, 9.881, 19.498], [-3.351, 6.417, 19.746], [0.352, 9.333, 21.063], [1.358, 6.392, 21.034], [-3.553, 11.623, 21.322], [-2.582, 8.77, 20.99], [-1.443, 5.199, 21.326], [-0.553, 2.343, 21.535], [-5.293, 7.694, 21.054], [-4.408, 4.509, 21.378]]}}, {"contact_face": "(110)", "contact_strains_percent": [0.5, -5.3], "area_angstrom2": 80.1, "formula": "Au28Ga20In20P45Zn31", "electron_barrier_eV": 1.26, "hole_barrier_eV": 0.47, "interface_energy_J_per_m2": 0.64, "rough_electron_barriers_at_the_semiconductors_upper_and_lower_faces_from_the_field_in_its_middle_eV": [1.19, 1.33], "k_mesh": [4, 4, 1], "largest_force_eV_per_angstrom": 0.06, "relaxation_settled": true, "thickest_mixed_layer_angstrom": 0.0, "contact_atoms": 59, "contact_atoms_over_3.6_angstrom_from_the_semiconductors": 42, "structure_from_the_learned_potential": {"lattice_angstrom": [[4.002, 8.004, 0.0], [-8.004, 4.002, 0.0], [-5.16, -1.464, 36.855]], "species": ["Zn", "Zn", "Zn", "Zn", "Zn", "Au", "Au", "Zn", "Au", "Au", "Au", "Au", "Au", "Zn", "Zn", "Zn", "Zn", "P", "P", "P", "P", "P", "In", "In", "In", "In", "In", "P", "P", "P", "P", "P", "Ga", "Ga", "Ga", "Ga", "Ga", "P", "P", "P", "P", "P", "In", "In", "In", "In", "In", "P", "P", "P", "P", "P", "Ga", "Ga", "Ga", "Ga", "Ga", "P", "P", "P", "P", "P", "In", "In", "In", "In", "In", "P", "P", "P", "P", "P", "Ga", "Ga", "Ga", "Ga", "Ga", "P", "P", "P", "P", "P", "In", "In", "In", "In", "In", "P", "P", "P", "P", "P", "Ga", "Ga", "Ga", "Ga", "Ga", "P", "P", "P", "P", "P", "Zn", "Zn", "Zn", "Au", "Au", "Au", "Au", "Au", "Au", "Zn", "Au", "Zn", "Au", "Au", "Zn", "Zn", "Zn", "Zn", "Au", "Zn", "Au", "Zn", "Au", "Zn", "Au", "Zn", "Au", "Zn", "Au", "Zn", "Au", "Zn", "Au", "Zn", "Au", "Zn", "Au", "Zn", "Au", "Zn", "Au", "Zn"], "cartesian_positions_angstrom": [[-7.381, 4.718, -15.098], [-4.785, 3.433, -15.144], [-0.066, 6.066, -14.887], [-2.625, 7.37, -14.823], [-2.058, 2.068, -15.01], [0.256, 3.328, -14.921], [-0.382, 8.848, -14.884], [-5.499, 8.77, -14.738], [-3.075, 10.111, -14.644], [-2.391, 4.708, -14.666], [-5.065, 6.016, -14.642], [2.22, 7.441, -14.538], [-4.006, 8.025, -12.763], [-4.045, 4.26, -12.646], [-3.966, 11.764, -12.612], [0.116, 7.996, -12.49], [-0.088, 4.005, -12.465], [-1.958, 8.0, -11.497], [-6.028, 8.023, -11.468], [-5.998, 4.011, -11.468], [-2.102, 4.032, -11.402], [2.102, 7.991, -11.37], [-1.972, 9.994, -9.92], [-6.027, 6.021, -9.908], [-2.007, 6.054, -9.872], [2.003, 5.967, -9.85], [-2.005, 2.02, -9.856], [-3.973, 9.999, -8.338], [-4.022, 6.018, -8.337], [0.002, 2.013, -8.316], [-0.006, 10.006, -8.316], [-0.008, 6.008, -8.308], [-4.004, 4.015, -7.034], [-3.998, 8.009, -7.027], [0.008, -0.003, -7.034], [0.0, 4.009, -7.013], [0.003, 8.008, -7.015], [-6.0, 4.003, -5.711], [2.007, 4.004, -5.708], [2.011, 8.002, -5.712], [-2.006, 4.003, -5.71], [-2.001, 8.002, -5.706], [-2.001, 10.005, -4.164], [-6.003, 6.003, -4.164], [2.001, 6.003, -4.164], [-2.001, 2.001, -4.164], [-2.001, 6.003, -4.164], [0.0, 10.005, -2.616], [-4.002, 6.003, -2.616], [-4.002, 10.005, -2.616], [0.0, 2.001, -2.616], [0.0, 6.003, -2.616], [-4.002, 4.002, -1.308], [-4.002, 8.004, -1.308], [0.0, 0.0, -1.308], [0.0, 4.002, -1.308], [0.0, 8.004, -1.308], [-6.003, 4.002, 0.0], [2.001, 4.002, 0.0], [2.001, 8.004, 0.0], [-2.001, 4.002, 0.0], [-2.001, 8.004, 0.0], [-2.001, 10.005, 1.549], [-6.003, 6.003, 1.549], [2.001, 6.003, 1.549], [-2.001, 2.001, 1.549], [-2.001, 6.003, 1.549], [0.0, 10.005, 3.098], [-4.002, 6.003, 3.098], [-4.002, 10.005, 3.098], [0.0, 2.001, 3.098], [0.0, 6.003, 3.098], [-4.002, 4.002, 4.406], [-4.002, 8.004, 4.406], [0.0, 0.0, 4.406], [0.0, 4.002, 4.406], [0.0, 8.004, 4.406], [-6.002, 3.997, 5.71], [1.998, 4.003, 5.704], [2.003, 7.999, 5.702], [-2.001, 3.987, 5.714], [-2.0, 8.001, 5.704], [2.001, 6.005, 7.266], [-6.015, 6.007, 7.262], [-1.994, 5.998, 7.262], [-2.003, 9.999, 7.271], [-2.005, 1.982, 7.278], [-4.005, 6.03, 8.79], [-4.01, 10.024, 8.815], [0.004, 5.997, 8.814], [-0.005, 9.952, 8.821], [-0.002, 1.974, 8.826], [-4.062, 4.0, 10.041], [0.016, 3.993, 10.094], [-3.965, 8.037, 10.125], [-4.007, 11.994, 10.174], [-0.013, 7.952, 10.191], [-2.045, 4.018, 11.38], [-5.97, 3.938, 11.446], [-5.983, 7.966, 11.466], [1.997, 7.998, 11.517], [-2.027, 7.975, 11.516], [-5.729, 5.927, 12.595], [-2.175, 2.048, 12.602], [2.071, 5.978, 12.638], [-2.576, 5.979, 12.756], [-1.61, 9.976, 12.767], [-0.154, 4.401, 13.245], [-4.004, 3.928, 14.173], [-1.898, 7.942, 14.701], [-4.466, 9.342, 14.793], [-4.208, 6.57, 14.95], [0.756, 6.652, 14.872], [0.336, 9.357, 14.936], [-6.574, 5.286, 15.054], [-1.264, 2.466, 15.052], [3.142, 7.901, 14.952], [-2.17, 10.684, 15.2], [1.308, 3.909, 15.218], [-1.763, 5.191, 15.183], [-5.522, 7.215, 17.473], [-3.188, 8.582, 17.062], [-3.57, 11.293, 17.446], [-5.184, 4.559, 17.283], [-0.265, 4.569, 17.377], [2.135, 5.892, 17.099], [1.738, 8.574, 17.314], [0.078, 1.934, 17.379], [-2.914, 5.902, 17.494], [-0.647, 7.288, 17.035], [-0.869, 9.941, 17.486], [-2.611, 3.262, 17.251], [-6.558, 5.308, 19.643], [-4.154, 6.548, 19.826], [-4.57, 9.232, 19.426], [-2.303, 10.644, 19.77], [-1.228, 2.622, 19.709], [1.047, 3.98, 19.763], [0.744, 6.586, 19.334], [3.086, 7.936, 19.774], [-3.874, 3.856, 19.663], [-1.578, 5.289, 19.872], [-1.878, 7.962, 19.453], [0.544, 9.196, 19.768]]}, "structure_relaxed_in_r2scan": {"lattice_angstrom": [[4.002, 8.004, 0.0], [-8.004, 4.002, 0.0], [-5.109, -1.41, 36.782]], "species": ["Zn", "Zn", "Zn", "Zn", "Zn", "Au", "Au", "Zn", "Au", "Au", "Au", "Au", "Au", "Zn", "Zn", "Zn", "Zn", "P", "P", "P", "P", "P", "In", "In", "In", "In", "In", "P", "P", "P", "P", "P", "Ga", "Ga", "Ga", "Ga", "Ga", "P", "P", "P", "P", "P", "In", "In", "In", "In", "In", "P", "P", "P", "P", "P", "Ga", "Ga", "Ga", "Ga", "Ga", "P", "P", "P", "P", "P", "In", "In", "In", "In", "In", "P", "P", "P", "P", "P", "Ga", "Ga", "Ga", "Ga", "Ga", "P", "P", "P", "P", "P", "In", "In", "In", "In", "In", "P", "P", "P", "P", "P", "Ga", "Ga", "Ga", "Ga", "Ga", "P", "P", "P", "P", "P", "Zn", "Zn", "Zn", "Au", "Au", "Au", "Au", "Au", "Au", "Zn", "Au", "Zn", "Au", "Au", "Zn", "Zn", "Zn", "Zn", "Au", "Zn", "Au", "Zn", "Au", "Zn", "Au", "Zn", "Au", "Zn", "Au", "Zn", "Au", "Zn", "Au", "Zn", "Au", "Zn", "Au", "Zn", "Au", "Zn", "Au", "Zn"], "cartesian_positions_angstrom": [[-7.374, 4.734, -15.091], [-4.811, 3.405, -15.149], [-0.071, 6.047, -14.88], [-2.599, 7.386, -14.79], [-2.073, 2.062, -15.014], [0.208, 3.314, -14.903], [-0.364, 8.849, -14.859], [-5.563, 8.726, -14.657], [-3.131, 10.103, -14.632], [-2.43, 4.702, -14.696], [-5.036, 6.015, -14.62], [2.225, 7.431, -14.574], [-3.988, 8.006, -12.732], [-4.039, 4.288, -12.654], [-3.969, 11.764, -12.624], [0.126, 7.956, -12.483], [-0.089, 4.024, -12.458], [-1.938, 8.0, -11.489], [-6.026, 8.039, -11.474], [-5.996, 4.012, -11.49], [-2.102, 4.036, -11.408], [2.108, 7.986, -11.379], [-1.964, 10.006, -9.93], [-6.023, 6.016, -9.927], [-2.003, 6.042, -9.87], [2.015, 5.975, -9.845], [-2.003, 2.023, -9.87], [-3.961, 9.999, -8.341], [-4.024, 6.023, -8.346], [0.007, 2.016, -8.333], [-0.001, 10.002, -8.326], [-0.001, 6.008, -8.315], [-4.003, 4.016, -7.039], [-3.997, 8.008, -7.026], [0.011, -0.001, -7.039], [0.002, 4.007, -7.015], [0.004, 8.008, -7.014], [-5.999, 4.004, -5.718], [2.005, 4.006, -5.712], [2.013, 8.005, -5.719], [-2.006, 4.003, -5.718], [-1.999, 8.002, -5.71], [-2.001, 10.005, -4.164], [-6.003, 6.003, -4.164], [2.001, 6.003, -4.164], [-2.001, 2.001, -4.164], [-2.001, 6.003, -4.164], [0.0, 10.005, -2.616], [-4.002, 6.003, -2.616], [-4.002, 10.005, -2.616], [0.0, 2.001, -2.616], [0.0, 6.003, -2.616], [-4.002, 4.002, -1.308], [-4.002, 8.004, -1.308], [0.0, 0.0, -1.308], [0.0, 4.002, -1.308], [0.0, 8.004, -1.308], [-6.003, 4.002, 0.0], [2.001, 4.002, 0.0], [2.001, 8.004, 0.0], [-2.001, 4.002, 0.0], [-2.001, 8.004, 0.0], [-2.001, 10.005, 1.549], [-6.003, 6.003, 1.549], [2.001, 6.003, 1.549], [-2.001, 2.001, 1.549], [-2.001, 6.003, 1.549], [0.0, 10.005, 3.098], [-4.002, 6.003, 3.098], [-4.002, 10.005, 3.098], [0.0, 2.001, 3.098], [0.0, 6.003, 3.098], [-4.002, 4.002, 4.406], [-4.002, 8.004, 4.406], [0.0, 0.0, 4.406], [0.0, 4.002, 4.406], [0.0, 8.004, 4.406], [-6.002, 3.996, 5.717], [1.998, 4.003, 5.713], [2.002, 8.004, 5.71], [-2.001, 3.989, 5.724], [-2.002, 8.001, 5.715], [2.003, 6.007, 7.262], [-6.012, 6.003, 7.261], [-1.993, 5.998, 7.266], [-2.0, 9.998, 7.275], [-2.003, 1.984, 7.284], [-4.006, 6.029, 8.802], [-4.01, 10.023, 8.824], [0.01, 5.999, 8.824], [-0.005, 9.954, 8.834], [0.006, 1.968, 8.836], [-4.057, 4.0, 10.045], [0.026, 3.991, 10.096], [-3.984, 8.036, 10.125], [-4.012, 11.987, 10.186], [-0.006, 7.955, 10.198], [-2.03, 3.998, 11.372], [-5.971, 3.948, 11.451], [-5.985, 7.967, 11.495], [1.992, 7.998, 11.533], [-2.035, 7.973, 11.502], [-5.68, 5.935, 12.62], [-2.154, 2.048, 12.628], [2.065, 5.982, 12.675], [-2.602, 5.97, 12.739], [-1.574, 9.978, 12.752], [-0.184, 4.416, 13.239], [-3.994, 3.912, 14.23], [-1.912, 7.946, 14.68], [-4.497, 9.331, 14.849], [-4.195, 6.552, 14.958], [0.754, 6.621, 14.894], [0.296, 9.348, 14.914], [-6.573, 5.266, 15.036], [-1.303, 2.466, 15.08], [3.164, 7.904, 14.942], [-2.152, 10.645, 15.226], [1.265, 3.875, 15.203], [-1.754, 5.208, 15.179], [-5.533, 7.221, 17.417], [-3.165, 8.582, 17.025], [-3.576, 11.31, 17.422], [-5.179, 4.563, 17.276], [-0.251, 4.583, 17.372], [2.112, 5.881, 17.112], [1.708, 8.547, 17.214], [0.048, 1.946, 17.381], [-2.938, 5.906, 17.448], [-0.669, 7.279, 17.006], [-0.844, 9.964, 17.519], [-2.573, 3.258, 17.288], [-6.565, 5.311, 19.621], [-4.151, 6.546, 19.776], [-4.528, 9.24, 19.355], [-2.283, 10.675, 19.747], [-1.203, 2.647, 19.78], [1.074, 3.998, 19.741], [0.741, 6.616, 19.317], [3.068, 7.96, 19.69], [-3.846, 3.868, 19.666], [-1.578, 5.313, 19.819], [-1.884, 7.981, 19.415], [0.572, 9.208, 19.768]]}}, {"contact_face": "(100)", "contact_strains_percent": [-5.3, -5.3], "area_angstrom2": 80.1, "formula": "Au36Ga20In20P45Zn38", "electron_barrier_eV": 1.11, "hole_barrier_eV": 0.63, "interface_energy_J_per_m2": 0.66, "k_mesh": [4, 4, 1], "largest_force_eV_per_angstrom": 0.04, "relaxation_settled": true, "thickest_mixed_layer_angstrom": 0.0, "contact_atoms": 74, "contact_atoms_over_3.6_angstrom_from_the_semiconductors": 59, "structure_from_the_learned_potential": {"lattice_angstrom": [[4.002, 8.004, 0.0], [-8.004, 4.002, 0.0], [0.109, -1.866, 39.936]], "species": ["Au", "Au", "Au", "Au", "Au", "Au", "Au", "Au", "Au", "Zn", "Zn", "Zn", "Zn", "Zn", "Zn", "P", "P", "P", "P", "P", "In", "In", "In", "In", "In", "P", "P", "P", "P", "P", "Ga", "Ga", "Ga", "Ga", "Ga", "P", "P", "P", "P", "P", "In", "In", "In", "In", "In", "P", "P", "P", "P", "P", "Ga", "Ga", "Ga", "Ga", "Ga", "P", "P", "P", "P", "P", "In", "In", "In", "In", "In", "P", "P", "P", "P", "P", "Ga", "Ga", "Ga", "Ga", "Ga", "P", "P", "P", "P", "P", "In", "In", "In", "In", "In", "P", "P", "P", "P", "P", "Ga", "Ga", "Ga", "Ga", "Ga", "P", "P", "P", "P", "P", "Zn", "Zn", "Zn", "Zn", "Zn", "Au", "Au", "Au", "Au", "Au", "Au", "Au", "Au", "Au", "Zn", "Zn", "Zn", "Zn", "Zn", "Zn", "Zn", "Zn", "Zn", "Au", "Au", "Au", "Au", "Au", "Au", "Au", "Au", "Au", "Zn", "Zn", "Zn", "Zn", "Zn", "Zn", "Zn", "Zn", "Zn", "Au", "Au", "Au", "Au", "Au", "Au", "Au", "Au", "Au", "Zn", "Zn", "Zn", "Zn", "Zn", "Zn", "Zn", "Zn", "Zn"], "cartesian_positions_angstrom": [[-0.086, 7.121, -14.933], [-5.4, 3.053, -14.918], [-0.241, 0.511, -14.878], [-2.767, 8.536, -14.906], [1.117, 3.274, -14.898], [-1.445, 4.538, -14.756], [2.598, 5.837, -14.747], [-3.933, 5.938, -14.583], [-2.886, 1.8, -14.556], [-6.122, 5.256, -13.487], [-3.867, 3.831, -12.838], [-4.052, 7.902, -12.714], [0.022, 8.207, -12.612], [0.026, 3.962, -12.596], [-4.049, 11.923, -12.384], [-2.022, 8.023, -11.539], [-1.995, 3.985, -11.483], [-5.982, 8.0, -11.448], [1.95, 7.985, -11.362], [-5.902, 3.999, -11.423], [-1.996, 6.022, -9.955], [-2.018, 9.926, -9.879], [-1.987, 2.023, -9.865], [1.977, 5.97, -9.84], [-5.982, 6.018, -9.845], [-0.038, 6.0, -8.33], [-3.964, 6.013, -8.337], [-0.006, 10.017, -8.336], [-4.006, 10.01, -8.319], [0.007, 2.009, -8.316], [-3.999, 4.014, -7.029], [-3.99, 8.005, -7.019], [0.004, 0.008, -7.016], [-0.005, 4.011, -7.014], [-0.0, 8.008, -7.032], [-5.997, 4.004, -5.713], [2.006, 4.003, -5.715], [2.0, 8.003, -5.717], [-2.004, 3.999, -5.709], [-1.993, 8.005, -5.71], [-2.001, 10.005, -4.164], [-6.003, 6.003, -4.164], [2.001, 6.003, -4.164], [-2.001, 2.001, -4.164], [-2.001, 6.003, -4.164], [0.0, 10.005, -2.616], [-4.002, 6.003, -2.616], [-4.002, 10.005, -2.616], [0.0, 2.001, -2.616], [0.0, 6.003, -2.616], [-4.002, 4.002, -1.308], [-4.002, 8.004, -1.308], [0.0, 0.0, -1.308], [0.0, 4.002, -1.308], [0.0, 8.004, -1.308], [-6.003, 4.002, 0.0], [2.001, 4.002, 0.0], [2.001, 8.004, 0.0], [-2.001, 4.002, 0.0], [-2.001, 8.004, 0.0], [-2.001, 10.005, 1.549], [-6.003, 6.003, 1.549], [2.001, 6.003, 1.549], [-2.001, 2.001, 1.549], [-2.001, 6.003, 1.549], [0.0, 10.005, 3.098], [-4.002, 6.003, 3.098], [-4.002, 10.005, 3.098], [0.0, 2.001, 3.098], [0.0, 6.003, 3.098], [-4.002, 4.002, 4.406], [-4.002, 8.004, 4.406], [0.0, 0.0, 4.406], [0.0, 4.002, 4.406], [0.0, 8.004, 4.406], [-6.002, 3.995, 5.706], [2.0, 3.997, 5.71], [2.001, 7.997, 5.71], [-2.0, 3.999, 5.705], [-2.0, 7.999, 5.707], [-2.003, 1.998, 7.262], [-2.002, 5.999, 7.264], [-6.006, 5.996, 7.264], [-2.006, 10.001, 7.264], [1.999, 5.998, 7.273], [-0.005, 5.989, 8.818], [-0.004, 1.991, 8.815], [-0.002, 9.989, 8.806], [-4.004, 5.998, 8.808], [-4.002, 10.0, 8.82], [0.002, 3.985, 10.126], [-4.003, 3.99, 10.099], [4.003, 8.0, 10.128], [-0.023, 7.993, 10.124], [-3.978, 7.993, 10.123], [-2.006, 3.965, 11.443], [-5.997, 4.008, 11.442], [1.974, 7.927, 11.46], [-5.976, 8.049, 11.458], [-2.001, 7.992, 11.474], [-2.018, 1.942, 12.536], [-1.844, 5.957, 12.57], [-5.992, 6.029, 12.537], [1.995, 5.985, 12.782], [-2.173, 10.025, 12.577], [-0.05, 5.385, 14.553], [-3.972, 10.567, 14.55], [-4.0, 3.97, 14.844], [-6.747, 5.291, 14.864], [1.334, 8.026, 14.52], [-5.369, 7.925, 14.514], [-1.311, 9.307, 14.884], [-2.699, 6.623, 14.887], [-1.291, 2.671, 14.872], [0.742, 3.455, 16.377], [-4.738, 6.039, 16.415], [-1.962, 4.652, 16.461], [3.229, 8.503, 16.362], [-2.049, 11.297, 16.417], [0.709, 9.913, 16.432], [1.986, 5.974, 16.303], [-3.482, 8.652, 16.364], [-0.543, 7.286, 16.394], [-6.717, 5.32, 18.082], [-4.028, 3.974, 18.188], [-1.323, 2.612, 18.129], [-4.04, 10.602, 18.116], [-1.354, 9.294, 18.11], [1.336, 7.972, 18.293], [-5.348, 7.972, 18.297], [-2.694, 6.664, 18.118], [0.03, 5.336, 18.164], [0.634, 3.265, 19.913], [-4.707, 5.912, 19.91], [-2.009, 4.654, 19.878], [3.401, 8.609, 19.922], [-2.059, 11.319, 19.905], [0.623, 10.017, 19.89], [2.028, 5.993, 19.98], [-3.29, 8.689, 19.933], [-0.74, 7.304, 19.917], [-6.702, 5.286, 21.75], [-4.019, 3.969, 21.694], [-1.352, 2.618, 21.602], [-3.99, 10.669, 21.791], [-1.334, 9.333, 21.686], [1.293, 8.013, 21.607], [-5.311, 7.949, 21.589], [-2.707, 6.631, 21.666], [-0.024, 5.278, 21.644], [0.691, 3.332, 23.361], [-4.686, 5.961, 23.458], [-2.02, 4.597, 23.405], [3.149, 8.663, 23.482], [-1.931, 11.33, 23.51], [0.705, 10.008, 23.47], [1.961, 5.983, 23.383], [-3.372, 8.646, 23.427], [-0.618, 7.269, 23.355]]}, "structure_relaxed_in_r2scan": {"lattice_angstrom": [[4.002, 8.004, 0.0], [-8.004, 4.002, 0.0], [0.112, -1.868, 39.887]], "species": ["Au", "Au", "Au", "Au", "Au", "Au", "Au", "Au", "Au", "Zn", "Zn", "Zn", "Zn", "Zn", "Zn", "P", "P", "P", "P", "P", "In", "In", "In", "In", "In", "P", "P", "P", "P", "P", "Ga", "Ga", "Ga", "Ga", "Ga", "P", "P", "P", "P", "P", "In", "In", "In", "In", "In", "P", "P", "P", "P", "P", "Ga", "Ga", "Ga", "Ga", "Ga", "P", "P", "P", "P", "P", "In", "In", "In", "In", "In", "P", "P", "P", "P", "P", "Ga", "Ga", "Ga", "Ga", "Ga", "P", "P", "P", "P", "P", "In", "In", "In", "In", "In", "P", "P", "P", "P", "P", "Ga", "Ga", "Ga", "Ga", "Ga", "P", "P", "P", "P", "P", "Zn", "Zn", "Zn", "Zn", "Zn", "Au", "Au", "Au", "Au", "Au", "Au", "Au", "Au", "Au", "Zn", "Zn", "Zn", "Zn", "Zn", "Zn", "Zn", "Zn", "Zn", "Au", "Au", "Au", "Au", "Au", "Au", "Au", "Au", "Au", "Zn", "Zn", "Zn", "Zn", "Zn", "Zn", "Zn", "Zn", "Zn", "Au", "Au", "Au", "Au", "Au", "Au", "Au", "Au", "Au", "Zn", "Zn", "Zn", "Zn", "Zn", "Zn", "Zn", "Zn", "Zn"], "cartesian_positions_angstrom": [[-0.105, 7.138, -14.929], [-5.406, 3.046, -14.927], [-0.22, 0.522, -14.865], [-2.753, 8.505, -14.908], [1.104, 3.236, -14.881], [-1.433, 4.564, -14.742], [2.594, 5.852, -14.761], [-3.945, 5.925, -14.62], [-2.882, 1.796, -14.576], [-6.097, 5.242, -13.462], [-3.857, 3.824, -12.858], [-4.063, 7.876, -12.726], [0.022, 8.266, -12.613], [0.02, 3.968, -12.589], [-4.048, 11.913, -12.369], [-2.025, 8.026, -11.556], [-2.003, 3.979, -11.483], [-5.984, 8.007, -11.454], [1.943, 7.982, -11.364], [-5.898, 3.992, -11.419], [-2.0, 6.026, -9.974], [-2.023, 9.908, -9.885], [-1.987, 2.016, -9.87], [1.97, 5.972, -9.844], [-5.98, 6.024, -9.859], [-0.045, 5.998, -8.337], [-3.964, 6.015, -8.345], [-0.009, 10.014, -8.343], [-4.009, 10.011, -8.326], [0.01, 2.007, -8.325], [-4.004, 4.013, -7.035], [-3.993, 8.003, -7.022], [0.004, 0.008, -7.019], [-0.009, 4.008, -7.019], [-0.004, 8.007, -7.034], [-5.999, 4.005, -5.717], [2.002, 4.004, -5.72], [1.998, 8.003, -5.722], [-2.009, 3.999, -5.714], [-1.997, 8.006, -5.713], [-2.001, 10.005, -4.164], [-6.003, 6.003, -4.164], [2.001, 6.003, -4.164], [-2.001, 2.001, -4.164], [-2.001, 6.003, -4.164], [0.0, 10.005, -2.616], [-4.002, 6.003, -2.616], [-4.002, 10.005, -2.616], [0.0, 2.001, -2.616], [0.0, 6.003, -2.616], [-4.002, 4.002, -1.308], [-4.002, 8.004, -1.308], [0.0, 0.0, -1.308], [0.0, 4.002, -1.308], [0.0, 8.004, -1.308], [-6.003, 4.002, 0.0], [2.001, 4.002, 0.0], [2.001, 8.004, 0.0], [-2.001, 4.002, 0.0], [-2.001, 8.004, 0.0], [-2.001, 10.005, 1.549], [-6.003, 6.003, 1.549], [2.001, 6.003, 1.549], [-2.001, 2.001, 1.549], [-2.001, 6.003, 1.549], [0.0, 10.005, 3.098], [-4.002, 6.003, 3.098], [-4.002, 10.005, 3.098], [0.0, 2.001, 3.098], [0.0, 6.003, 3.098], [-4.002, 4.002, 4.406], [-4.002, 8.004, 4.406], [0.0, 0.0, 4.406], [0.0, 4.002, 4.406], [0.0, 8.004, 4.406], [-6.003, 4.0, 5.712], [2.0, 3.999, 5.716], [2.002, 8.0, 5.715], [-2.002, 4.0, 5.711], [-2.001, 8.002, 5.713], [-2.002, 2.0, 7.266], [-2.003, 5.999, 7.267], [-6.004, 5.997, 7.269], [-2.003, 10.004, 7.267], [1.999, 5.999, 7.274], [-0.005, 5.99, 8.821], [-0.002, 1.995, 8.824], [0.0, 9.991, 8.813], [-4.003, 6.005, 8.818], [-4.002, 10.006, 8.821], [-0.006, 3.989, 10.136], [-4.003, 3.993, 10.107], [4.004, 8.004, 10.134], [-0.03, 7.992, 10.129], [-3.974, 8.005, 10.133], [-2.004, 3.97, 11.451], [-6.001, 4.016, 11.443], [1.965, 7.928, 11.464], [-5.976, 8.061, 11.468], [-2.002, 8.0, 11.475], [-2.033, 1.944, 12.542], [-1.833, 5.963, 12.583], [-5.977, 6.037, 12.539], [2.006, 5.995, 12.8], [-2.183, 10.037, 12.588], [-0.054, 5.388, 14.614], [-3.969, 10.573, 14.614], [-3.998, 3.968, 14.843], [-6.746, 5.308, 14.86], [1.338, 8.027, 14.527], [-5.376, 7.931, 14.509], [-1.329, 9.303, 14.882], [-2.686, 6.628, 14.895], [-1.287, 2.655, 14.877], [0.729, 3.454, 16.402], [-4.727, 6.032, 16.42], [-1.971, 4.635, 16.483], [3.246, 8.506, 16.381], [-2.047, 11.318, 16.431], [0.701, 9.921, 16.437], [1.991, 5.974, 16.334], [-3.48, 8.632, 16.396], [-0.558, 7.303, 16.424], [-6.713, 5.319, 18.09], [-4.034, 3.976, 18.187], [-1.319, 2.613, 18.126], [-4.034, 10.61, 18.113], [-1.352, 9.306, 18.111], [1.33, 7.982, 18.259], [-5.348, 7.97, 18.27], [-2.692, 6.654, 18.138], [0.03, 5.344, 18.18], [0.65, 3.247, 19.892], [-4.727, 5.908, 19.913], [-2.019, 4.634, 19.874], [3.394, 8.598, 19.908], [-2.066, 11.32, 19.898], [0.632, 10.021, 19.887], [2.052, 6.008, 19.97], [-3.306, 8.705, 19.915], [-0.731, 7.314, 19.905], [-6.706, 5.282, 21.752], [-4.035, 3.971, 21.699], [-1.331, 2.615, 21.578], [-3.983, 10.677, 21.784], [-1.345, 9.334, 21.658], [1.285, 7.997, 21.608], [-5.312, 7.961, 21.591], [-2.709, 6.627, 21.598], [-0.006, 5.277, 21.58], [0.697, 3.335, 23.328], [-4.693, 5.976, 23.414], [-2.013, 4.596, 23.319], [3.123, 8.664, 23.438], [-1.923, 11.317, 23.465], [0.731, 10.001, 23.413], [1.966, 5.981, 23.348], [-3.365, 8.634, 23.385], [-0.65, 7.249, 23.276]]}}], "notes_on_the_results": {"notes": ["in cells 1, 2 and 3 the two interfaces together are rich in the semiconductor's anions, as the search could choose among a face's endings and add atoms; a real contact with fewer to draw on could have another barrier", "the search could add or remove atoms at the chemical potentials given, as if from a reservoir, and the interface energy includes what that gained; had the two crystals been their only source, with pure elements left over or the alloy's proportions shifted, the same cells would give 0.90 J/m², or less if those elements reacted in turn", "along (001) this ordered alloy is a stack of pure planes, and the search tried only three of each face's four endings, so which parent compound's layer meets the contact, and a surplus of up to a plane, may come from that limit or from only a slight preference"]}, "run_times": ["structure search with the learned potential PET-MAD, 3 runs (144 to 159 atoms): 968 to 1,150 s each on 16 vCPUs (AMD EPYC).", "r²SCAN relaxation in our DFT code, 3 runs (144 to 159 atoms): 166 to 239 s each on 16 vCPUs (AMD EPYC).", "r²SCAN single point in our DFT code (157 atoms): 268 s on 60 vCPUs (AMD EPYC).", "r²SCAN single point in our DFT code (144 atoms): 298 s on 16 vCPUs (AMD EPYC).", "r²SCAN single point in our DFT code (159 atoms): 284 s on 60 vCPUs (AMD EPYC)."]}